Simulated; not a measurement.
{"formula": "Ti4N5", "space_group": "I4/m", "property": "surface energy and work function", "of": {"face": "(1 1 0)", "terminations": ["Ti, with N at 0.14 Å beneath it as cut", "N, with Ti at 0.09 Å beneath it as cut"]}, "method": {"name": "r²SCAN on a slab", "program": "dft", "known_error": "In our r²SCAN tests, work functions were 0.2 eV too low on average and up to 0.7 (37 faces of 16 crystals), and five elements' mean surface energies within 21% of measurement; compounds' are untested."}, "notes": ["The surface stress is rough: in our test on one face of a metal, it went from 0.8 to 1.9 N/m with the mesh and the thickness.", "The cut breaks 36.0 Ti–Ti (2.89 to 3.12 Å) and 25.7 Ti–N (2.04 to 2.20 Å) bonds per nm², for the two new faces together.", "The slab's two sides differ, so its energy and stress are their means, and any pair of numbers is in the order of the terminations.", "The slab is bare and stoichiometric. A learned potential (PET-OMat) chose its cut and starting positions, from which r²SCAN relaxed it, with its middle held. A reconstruction may have been missed, and no other thickness was tried."], "structure": {"cell": {"a": 6.655, "c": 4.133}, "sites": [["Ti", "8h", 0.1035, 0.2893, 0], ["N", "2a", 0, 0, 0], ["N", "8h", 0.1857, 0.6088, 0]], "relaxed_in": "r²SCAN", "starting_structure": "a calculated one from the Alexandria database", "slab": {"atoms": 27, "thickness_A": 14.1, "surface_cell": {"a": 4.13, "b": 5.14, "gamma": 66.3}}}, "values": {"mean_surface_energy_J_per_m2": 1.87, "work_function_eV": [2.94, 3.73], "mean_tensile_surface_stress_averaged_over_directions_N_per_m": 0.5, "outer_atoms_move_out_from_slab_middle_A": [{"Ti": -0.26}, {"N": 0.03}]}, "ground_state": {"method": "r²SCAN", "program": "dft", "energy_above_hull_meV_per_atom": 43, "magnetic_order": "none"}, "notes_on_the_results": {"notes": ["Another cut of this face gives 1.74 J/m²."]}, "run_times": {"this_property": ["The learned potential PET-OMat, first guess at the structure, which DFT may not use (9 atoms): 9 s on 4 vCPUs (Intel Xeon).", "The learned potential PET-OMat, screening and relaxations of candidate slabs, 3 runs (at most 112 atoms): from 35 s (1 face) to 3.2 min (14 faces) on 16 vCPUs (AMD EPYC), summing to 4.8 min.", "r²SCAN relaxation in a fixed cell (45 atoms, 36 k-points, cell with vacuum, 5 steps): 61 s on 4 vCPUs (AMD EPYC 9R45).", "r²SCAN single point, 2 runs: 18 s (45 atoms, 81 k-points, cell with vacuum) and 53 s (9 atoms, 2,592 k-points) on 16 vCPUs.", "r²SCAN relaxation in a fixed cell, 3 runs (cell with vacuum): from 31 s (27 atoms, 64 k-points, 5 steps) to 63 s (54 atoms, 40 k-points, 6 steps) on 16 vCPUs (AMD EPYC), summing to 2.2 min.", "r²SCAN single point, 6 runs: from 14 s (9 atoms, 14×14×14 k-mesh) to 62 s (54 atoms, 77 k-points, cell with vacuum) on 16 vCPUs, summing to 3.8 min.", "Together these used 3.3 vCPU-hours.", "These runs were for 4 cuts of its faces together."]}}